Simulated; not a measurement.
{"material": "Li2CdGe", "space_group": "Fm-3m (225)", "method": "Plane-wave PAW DFT in our DFT code, on a perfect, fully ordered crystal, which may really be disordered, or stable only at another pressure or temperature. The main method, r²SCAN, relaxed it at 0 K within its space group, and searched its primitive cell for a lower electronic or magnetic state. Its Fermi surface is in r²SCAN, PBEsol, LAK (the meta-GGA of Lebeda, Aschebrock and Kümmel), HSE06 and r²SCAN with spin–orbit coupling, all from that structure and any moments, with no further search. Spin–orbit coupling is left out unless it's named. The interpolated bands were cut into sheets at a row of energies, for a thermal mean at 295 K, and Chambers's formula was summed over the electrons' semiclassical orbits on them, without magnetic breakdown. Except in any section on phonons, the scattering isn't calculated. Every state is assumed to have either the same mean free path λ or the same relaxation time, whose size then cancels from the weak-field Hall coefficient. In r²SCAN with spin–orbit coupling the sheets are the program's coarser ones, since the run with the usual ones failed. The Hall tensors for assumed scattering in r²SCAN with spin–orbit coupling, at 295 K, and any bands' parts of them, come instead from further runs, in which our own code summed the weak-field limit of Chambers's formula over the sheets' triangles, with no orbits. Those sheets were cut at the usual accuracy, though in r²SCAN with spin–orbit coupling without the program's optional refinement.", "definitions": "The Hall tensor R is that of E = (R B) × J, and is negative for electrons. Its mean is a third of its trace. The Hall density is 1/|eR|, from that mean, and counts the carriers only for a single round pocket. ρλ is the resistivity times an equal path, and its mean is that of the mean conductivity. The Hall mobility is the size of the mean R over the mean resistivity, so in an anisotropic metal it mixes directions. It's left out where the anisotropy is extreme, or puts it above the mobility for every choice of axes. The ballistic conductance is per area of the named plane. x lies along a, y in the plane of a and b, and z at right angles to both.", "tests": "Our tests, as shares of a Hall tensor's largest component (or of 0.5e-10 m³/C, if that is more), for assumed scattering: in the main method, finer meshes and sheets moved about 4,000 metals' tensors at 0 K by a median 0.3%, about one in 100 by over 10%, and the worst by 56%. Our own sum over the triangles stands in for the orbits where the usual sheets failed, where ρλ differs over tenfold between directions, or where the tensors at 0 and 295 K lie very far apart. In PBEsol, VASP with BoltzTraP2 repeated 131 cells of up to 8 atoms within a median 2.5% for equal paths and 5% for equal times, though a tenth were over about 20% off, and the worst 73%. The finer settings moved the mean transverse magnetoresistance at 100 T nm by a median 0.3% of itself and up to 20%, where it's over 0.001%. HSE06's k-mesh is twice as coarse as the others', and neither it nor the phonons' meshes were tested.", "lab_check": "Our Hall coefficients missed their lab check, which was fixed beforehand for equal paths. In 15 nonmagnetic compounds at room temperature, two of them silicides and none an aluminide, the main method's differed from the measured ones by a median 59%, with one sign wrong, and 5 of 14 elements' signs were wrong too. For equal times the compounds' differed by 57%, with no sign wrong. With the phonons' own scattering they differed by 39%, with no sign wrong, in the 14 that gave a value. Most of the measurements are of films or were read off figures, and three doubtful ones were left out. Other studies of three of our worst misses, which we looked for only afterwards, differ from those used by up to tenfold and lie nearer to ours, so these figures may overstate our errors up to twofold.", "series": ["Crystals in Fm-3m with 1 Cd, 2 Li and 1 X in the primitive cell: Hall coefficients"], "doubts": ["Some of these results are doubtful; see the notes after them."], "with_the_phonons'_scattering": {"method": "The linearised Boltzmann equation was solved at 295 K, at each functional's own 0 K lattice and without spin–orbit coupling, with harmonic phonons and their couplings from density-functional perturbation theory. It leaves out thermal expansion, anharmonicity, defects and all other scattering. The mean free path is ρλ over the resistivity, averaged over three axes.", "no_result": {"r²SCAN": "Its harmonic phonons have imaginary modes, of up to 3.9i meV, beside which the scattering has no converged value.", "PBEsol": "Its harmonic phonons have imaginary modes, of up to 3.1i meV, beside which the scattering has no converged value.", "RPBE": "Its harmonic phonons have imaginary modes, of up to 3i meV, beside which the scattering has no converged value."}}, "Hall_coefficient_at_295_K_for_assumed_scattering_1e-10_m3_C": {"r²SCAN": {"equal_mean_free_paths": 1.05, "equal_relaxation_times": -1.43}, "PBEsol": {"equal_mean_free_paths": 1.03, "equal_relaxation_times": -0.838}, "LAK": {"equal_mean_free_paths": 0.721, "equal_relaxation_times": -1.87}, "HSE06": {"equal_mean_free_paths": 1.11, "equal_relaxation_times": -1.48}, "r²SCAN with spin–orbit coupling": {"equal_mean_free_paths": 0.536, "equal_relaxation_times": -2.01}}, "its_mean_for_equal_paths": {"sign": "All 5 methods with a value have it positive, though they share that assumption.", "range_across_methods_1e-10_m3_C": 0.574, "as_percent_of_their_mean_size": 65.0, "equal_times_give_the_opposite_sign_in": ["r²SCAN", "PBEsol", "LAK", "HSE06", "r²SCAN with spin–orbit coupling"]}, "by_band_in_r²SCAN_for_equal_paths": {"about": "The bands near the Fermi level, upwards in energy, but for those with next to no part. Two that a screw axis sticks together on a face of the zone count as one.", "bands": [{"percent_of_the_conductivity": 8.2, "part_of_the_mean_Hall_coefficient_1e-10_m3_C": 2.35}, {"percent_of_the_conductivity": 51.4, "part_of_the_mean_Hall_coefficient_1e-10_m3_C": 0.707}, {"percent_of_the_conductivity": 40.4, "part_of_the_mean_Hall_coefficient_1e-10_m3_C": -2.0}]}, "magnetoresistance": {"about": "The rise of the resistivity in a field, in % and to no finer than 0.001, for equal paths. It depends only on the field times the path. A mean is over fields and currents along x, y and z. These values have no lab check.", "transverse_mean": {"r²SCAN": {"100 T nm": 1.6, "1000 T nm": 37.0}, "PBEsol": {"100 T nm": 1.3, "1000 T nm": 37.0}, "LAK": {"100 T nm": 1.8, "1000 T nm": 37.0}, "HSE06": {"100 T nm": 1.7, "1000 T nm": 37.0}, "r²SCAN with spin–orbit coupling": {"100 T nm": 1.2, "1000 T nm": 34.0}}, "longitudinal_mean": {"r²SCAN": {"100 T nm": 1.2, "1000 T nm": 15.0}, "PBEsol": {"100 T nm": 0.98, "1000 T nm": 17.0}, "LAK": {"100 T nm": 1.4, "1000 T nm": 15.0}, "HSE06": {"100 T nm": 1.3, "1000 T nm": 15.0}, "r²SCAN with spin–orbit coupling": {"100 T nm": 0.76, "1000 T nm": 13.0}}}, "Fermi_surface": {"r²SCAN": {"rho_lambda_1e-16_ohm_m2": 11.9, "mean_speed_1e5_m_s": 9.99, "ballistic_conductance_1e15_S_m2": {"(001)": 0.584, "(110)": 0.642, "(111)": 0.647}}, "PBEsol": {"rho_lambda_1e-16_ohm_m2": 11.1, "mean_speed_1e5_m_s": 9.93, "ballistic_conductance_1e15_S_m2": {"(001)": 0.624, "(110)": 0.685, "(111)": 0.692}}, "LAK": {"rho_lambda_1e-16_ohm_m2": 12.7, "mean_speed_1e5_m_s": 9.84, "ballistic_conductance_1e15_S_m2": {"(001)": 0.546, "(110)": 0.599, "(111)": 0.602}}, "HSE06": {"rho_lambda_1e-16_ohm_m2": 12.2, "mean_speed_1e5_m_s": 10.7, "ballistic_conductance_1e15_S_m2": {"(001)": 0.566, "(110)": 0.621, "(111)": 0.626}}, "r²SCAN with spin–orbit coupling": {"rho_lambda_1e-16_ohm_m2": 12.3, "mean_speed_1e5_m_s": 10.0, "ballistic_conductance_1e15_S_m2": {"(001)": 0.563, "(110)": 0.621, "(111)": 0.627}}}, "at_0_K": {"Hall_coefficient_1e-10_m3_C": {"r²SCAN": {"equal_mean_free_paths": 1.46, "equal_relaxation_times": -1.31}}, "largest_change_of_a_component_with_finer_meshes_and_sheets_in_r²SCAN": {"equal_mean_free_paths": {"1e-10_m3_C": 0.005, "percent_of_the_largest_component": 0.4}, "equal_relaxation_times": {"1e-10_m3_C": 0.005, "percent_of_the_largest_component": 0.4}}}, "copper_calculated_likewise": {"Hall_coefficient_at_295_K_1e-10_m3_C": {"with_the_phonons'_scattering": {"r²SCAN": -0.399, "PBEsol": -0.389, "RPBE": -0.477}, "equal_mean_free_paths": {"r²SCAN": -0.357, "PBEsol": -0.358, "LAK": -0.35, "HSE06": -0.375}, "equal_relaxation_times": {"r²SCAN": -0.452, "PBEsol": -0.453, "LAK": -0.444, "HSE06": -0.472}}, "transverse_magnetoresistance_at_100_T_nm_percent": {"r²SCAN": 0.027, "PBEsol": 0.027, "LAK": 0.027, "HSE06": 0.028}}, "structure_in_r²SCAN": {"conventional_cell": {"lengths_A": [6.3829, 6.3829, 6.3829], "angles_deg": [90.0, 90.0, 90.0]}, "primitive_vectors_A": [[0.0, 3.1914, 3.1914], [3.1914, 0.0, 3.1914], [3.1914, 3.1914, 0.0]], "fractional_sites": [["Li", 0.25, 0.25, 0.25], ["Li", 0.75, 0.75, 0.75], ["Cd", 0.0, 0.0, 0.0], ["Ge", 0.5, 0.5, 0.5]]}, "notes_on_the_results": {"doubts": ["Its lattice has imaginary harmonic phonons at 295 K in r²SCAN, PBEsol and RPBE, of up to 3.9i meV. Whether the real crystal keeps this structure wasn't calculated. In r²SCAN, PBEsol and RPBE the program warned that its phonons hadn't converged with their meshes.", "The mean Hall coefficient's sign depends on the scattering: r²SCAN's for equal paths is the opposite of that for equal times, and so may be wrong.", "In r²SCAN its bands' parts of the mean Hall coefficient for equal paths nearly cancel, so unequal scattering could change even its sign."]}, "run_times": ["r²SCAN relaxation of the crystal, with a search for lower electronic states, in our DFT code (4 atoms): 17 s on 32 vCPUs (AMD EPYC).", "r²SCAN Fermi sheets at 295 K, with their orbits in a magnetic field, in our DFT code (4 atoms): 393 s on 16 vCPUs (Intel Xeon).", "r²SCAN Fermi sheets at 0 K, with their orbits in a magnetic field, in our DFT code, 2 runs (4 atoms): 20 to 22 s each on 16 vCPUs (AMD EPYC 9R45, Intel Xeon).", "PBEsol Fermi sheets at 295 K, with their orbits in a magnetic field, in our DFT code (4 atoms): 72 s on 16 vCPUs (Intel Xeon).", "LAK Fermi sheets at 295 K, with their orbits in a magnetic field, in our DFT code (4 atoms): 231 s on 16 vCPUs (Intel Xeon).", "HSE06 Fermi sheets at 295 K, with their orbits in a magnetic field, in our DFT code (4 atoms): 177 s on 16 vCPUs (Intel Xeon).", "r²SCAN with spin–orbit coupling Fermi sheets at 295 K, with their orbits in a magnetic field, in our DFT code, in which at least one calculation stopped for want of memory: 66 s on 16 vCPUs (Intel Xeon).", "r²SCAN with spin–orbit coupling Fermi sheets at 295 K, with their orbits in a magnetic field, in our DFT code (4 atoms): 37 s on 16 vCPUs (AMD EPYC 9755).", "r²SCAN phonons and their Hall coefficient, in our DFT code (4 atoms): 441 s on 32 vCPUs (AMD EPYC).", "PBEsol relaxation of the crystal, with a search for lower electronic states, in our DFT code (4 atoms): 17 s on 32 vCPUs (AMD EPYC).", "PBEsol phonons and their Hall coefficient, in our DFT code (4 atoms): 1,119 s on 32 vCPUs (Intel Xeon).", "RPBE relaxation of the crystal, with a search for lower electronic states, in our DFT code (4 atoms): 66 s on 32 vCPUs (Intel Xeon).", "RPBE phonons and their Hall coefficient, in our DFT code (4 atoms): 653 s on 32 vCPUs (AMD EPYC 9755).", "r²SCAN with spin–orbit coupling Fermi sheets at 295 K, for the sum over their triangles, in our DFT code (4 atoms): 24 s on 16 vCPUs (AMD EPYC)."]}